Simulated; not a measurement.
{"formula": "La2BiCuS5", "space_group": "Pnma", "property": "band gap", "method": {"name": "HSE06, without phonons or spin–orbit coupling, but for the values that name the coupling", "program": "dft", "known_error": "In our tests on 80 compounds of Cu or Ag, HSE06 missed the measured gap by 0.35 eV on average, and was usually too narrow."}, "notes": ["The change that spin–orbit coupling makes to the gap is from HSE06 made self-consistent with it."], "structure": {"cell": {"a": 12.06, "b": 3.998, "c": 17.075}, "sites": [["La", "4c", 0.0352, 0.25, 0.1733], ["La", "4c", 0.3741, 0.25, 0.0971], ["Bi", "4c", 0.2996, 0.25, 0.8629], ["Cu", "4c", 0.4099, 0.25, 0.4972], ["S", "4c", 0.0102, 0.25, 0.7017], ["S", "4c", 0.0854, 0.25, 0.9262], ["S", "4c", 0.106, 0.25, 0.4687], ["S", "4c", 0.2624, 0.25, 0.2655], ["S", "4c", 0.3087, 0.25, 0.6095]], "relaxed_in": "r²SCAN", "starting_structure": "a calculated one from the Materials Project"}, "values": {"band_gap_eV": 1.7, "gap_type": "direct", "valence_top_at": "Γ", "conduction_bottom_at": "Γ", "least_direct_gap_eV": 1.7, "band_gap_with_spin_orbit_eV": 1.59, "gap_type_with_spin_orbit": "indirect, but nearly direct", "least_direct_gap_with_spin_orbit_eV": 1.61}, "ground_state": {"method": "r²SCAN", "program": "dft", "energy_above_hull_meV_per_atom": 0, "band_gap_eV": 1.25, "band_gap_with_spin_orbit_eV": 1.16, "magnetic_order": "none"}, "run_times": {"this_property": ["HSE06 single point with band energies, 2 runs (36 atoms): 32 s (6 k-points, bands at 1 k-point) and 71 s (10 k-points, bands at 6 k-points) on 32 vCPUs (AMD EPYC).", "HSE06+SOC single point with band energies (36 atoms, 6 k-points, bands at 1 k-point): 6.9 min on 32 vCPUs (Intel Xeon).", "Together these used 4.6 vCPU-hours."]}}